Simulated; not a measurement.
{"formula": "NaScPo2", "space_group": "R-3m", "property": "orbital make-up of the electronic states", "method": {"name": "r²SCAN+rVV10, with Löwdin's projections of the states", "program": "our DFT code", "known_error": "In our tests on 61 crystals, our DFT code and VASP agreed within 0.05 eV on a centre and 1 point on a share nine times in ten, but another choice of orbitals often changes a share by 10 to 60% of itself, and typically moves a centre by 0.1 eV, or by 0.3 for an early metal's d and 0.7 for a metal's p."}, "notes": ["Our DFT code projects the states on free atoms' orbitals, made orthogonal by Löwdin's method, and our own script averages over energy, so counts and shares are approximate.", "A shell's centre is the mean energy of the middle 80% of its filled states, over all its element's atoms, and its marks are the means around their 10% and 90% points. Its count includes its share of the bonds, so a formally empty shell has one too.", "Energies are from the valence-band top, and states are counted down to −17 eV. A shell may have gaps between its marks, so its centre is a mean and needn't be a level. Weight in a distant band can pull a mark far out, and the centre too.", "The shares of the highest filled and the lowest empty state are means over any states that are degenerate with them. Those within 0.3 eV can differ, since a flatter band nearby can outweigh that state.", "The rest of the states lies in shells that aren't named, such as most elements' outer s, or in no orbital, as between the atoms. Most metals' empty p shells aren't projected on, so their neighbours' counts and shares take in part of that weight.", "The d shell of Sc is wide enough to take in part of the neighbours' states, so its weight in the filled states can be too high.", "These states are calculated without spin–orbit coupling, which would split Po 6p, and could mix or swap the make-up of the band edges.", "The remaining notes are on the crystal's structure and ground state.", "Nearly all the compounds of Po from which the hull is built are copies of like elements' compounds, so a missing competing phase is likelier than usual.", "Without spin–orbit coupling, the gap in r²SCAN+rVV10 of a compound of Pb, Bi or Po can be far wider than the real one, as it is in PbTe and Bi₂Te₃.", "With spin–orbit coupling a gap in r²SCAN+rVV10 is usually too narrow, so it needn't be nearer the real one than the gap without."], "values": {"filled_shells": {"Sc 3d": {"electrons_per_atom": 1.6, "centre_eV": -2.23, "lower_mark_eV": -6.3, "upper_mark_eV": -1.3}, "Po 6p": {"electrons_per_atom": 4.8, "centre_eV": -2.36, "lower_mark_eV": -3.8, "upper_mark_eV": -1.1}}, "shares_within_0.3_eV_of_the_valence_band_top_percent": {"Po 6p": 93, "Sc 3d": 5, "the rest": 2}, "shares_within_0.3_eV_of_the_conduction_band_bottom_percent": {"Sc 3d": 87, "Po 6p": 5, "the rest": 8}, "shares_of_the_highest_filled_state_percent": {"Po 6p": 99, "the rest": 1}, "shares_of_the_lowest_empty_state_percent": {"Sc 3d": 87, "Po 6p": 4, "the rest": 9}}, "structure": {"cell": {"a": 4.321, "c": 22.802}, "sites": [["Na", "3a", 0, 0, 0], ["Sc", "3b", 0, 0, 0.5], ["Po", "6c", 0, 0, 0.2416]], "relaxed_in": "r²SCAN+rVV10", "starting_structure": "a guess, made by putting other elements into another crystal's structure, with its cell estimated from like compounds, by learned potentials and a fit to DFT's volumes"}, "ground_state": {"method": "r²SCAN+rVV10", "program": "our DFT code", "energy_above_hull_meV_per_atom": 0, "magnetic_order": "none"}, "notes_on_the_results": {"notes": ["The remaining notes are on the crystal's structure and ground state.", "Spin–orbit coupling takes the ground state's density of states at the Fermi level from 0.00 to 0.10 per eV per atom."]}, "run_times": {"this_property": ["Our DFT code, r²SCAN+rVV10 single point with density of states (4 atoms, 8×8×8 k-mesh, 15×15×15 k-mesh for the density of states): 16 s on 16 vCPUs (Intel Xeon)."]}}